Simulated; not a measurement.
{"formula": "InTi4Te8", "space_group": "R-3m", "property": "band gap", "method": {"name": "HSE06, without phonons or spin–orbit coupling", "program": "dft", "known_error": "In our tests HSE06 left no gap in two magnets that are measured to have one of about 1 eV or more."}, "notes": ["The calculation keeps the crystal's symmetry, so it could miss a gap that needs orbitals or charges to order, or atoms to pair."], "caution": "Some of these results are doubtful; see the notes after them.", "structure": {"cell": {"a": 7.654, "c": 22.822}, "sites": [["In", "3a", 0, 0, 0], ["Ti", "3b", 0, 0, 0.5], ["Ti", "9d", 0.5, 0, 0.5], ["Te", "6c", 0, 0, 0.2409], ["Te", "18h", 0.1654, 0.8346, 0.5738]], "relaxed_in": "r²SCAN+rVV10", "starting_structure": "a calculated one from the Alexandria database"}, "values": {"band_gap_eV": 0.0, "sizes_of_the_largest_moments_within_atomic_spheres_μB": {"Ti": 0.49}}, "ground_state": {"method": "r²SCAN+rVV10", "program": "dft", "energy_above_hull_meV_per_atom": 44, "band_gap_eV": 0.0, "band_gap_with_spin_orbit_eV": 0.0, "magnetic_order": "ferromagnetic"}, "notes_on_the_results": {"notes": ["Neither spin has a gap at the Fermi level in HSE06.", "HSE06's run for the gap ends with other moments than the ground state's: the net moment per formula unit goes from 0.82 to 1.20 μB.", "The remaining notes are on the crystal's structure and ground state.", "DFT often gives a metal weak moments that the real one lacks, so this one's may not be real."]}, "run_times": {"this_property": ["HSE06 single point with band energies (13 atoms, 50 k-points, bands at 11 k-points, spin-polarised): 3.5 min on 16 vCPUs (AMD EPYC).", "HSE06 single point with band energies (13 atoms, 50 k-points, bands at 11 k-points, spin-polarised): 1.9 min on 32 vCPUs (AMD EPYC).", "PBEsol+U single point, 2 runs (13 atoms, 2×2×2 k-mesh, spin-polarised): 11 to 23 s each on 4 vCPUs (AMD EPYC).", "PBEsol+U search for the lowest filling of the orbitals (13 atoms, 2×2×2 k-mesh, spin-polarised, light settings): 3.6 min on 4 vCPUs (AMD EPYC).", "Together these used 2.2 vCPU-hours."]}}